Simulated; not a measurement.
{"formula": "Ni2Rh3", "space_group": "C2/m", "property": "magnetic ordering temperature, exchange couplings and magnons", "method": {"name": "r²SCAN linear response, with a classical Monte Carlo", "program": "The DFT code and UppASD 6.0.2"}, "notes": ["The spins are turned slightly, with all the electrons free to relax, and the energy is mapped on E = −Σ J e·e over pairs of unit vectors, so a positive J favours parallel spins.", "The Curie–Weiss temperature is much rougher than an ordering temperature, and can have the wrong sign where couplings compete.", "A coupling's neighbours are the number of such pairs that an atom of its first site has, on average.", "An element's sites are numbered as they come in the structure.", "The remaining notes are on the crystal's structure and ground state.", "r²SCAN can give a metal moments that are too large, or that the real one lacks, and can choose the wrong order."], "caution": "Some of these results are doubtful; see the notes after them.", "structure": {"cell": {"a": 8.262, "b": 3.682, "c": 5.863, "beta": 134.69}, "sites": [["Ni", "4i", 0.3955, 0, 0.1952], ["Rh", "2a", 0, 0, 0], ["Rh", "4i", 0.1964, 0, 0.599]], "relaxed_in": "r²SCAN", "starting_structure": "a calculated one from the Alexandria database"}, "values": {"curie_temperature_K": 469, "mean_field_temperature_K": 637, "curie_weiss_temperature_K": 633, "model_keeps_the_order": true, "magnon_bandwidth_meV": 773, "mean_spins_with_what_they_induce_μB": {"Ni": 0.91, "Rh1": 0.59, "Rh2": 0.55}, "chief_couplings": [{"pair": "Rh2–Rh2", "distance_Å": 2.57, "neighbours": 1, "J_meV": 18.7}, {"pair": "Rh2–Rh2", "distance_Å": 2.64, "neighbours": 2, "J_meV": 10.5}, {"pair": "Ni–Ni", "distance_Å": 2.58, "neighbours": 2, "J_meV": 11.6}, {"pair": "Ni–Rh2", "distance_Å": 2.59, "neighbours": 2, "J_meV": 13.3}, {"pair": "Ni–Rh2", "distance_Å": 2.62, "neighbours": 1, "J_meV": 17.7}, {"pair": "Ni–Rh2", "distance_Å": 2.62, "neighbours": 2, "J_meV": 12.1}, {"pair": "Ni–Rh2", "distance_Å": 4.54, "neighbours": 2, "J_meV": 4.2}, {"pair": "Ni–Rh2", "distance_Å": 4.54, "neighbours": 2, "J_meV": 3.0}, {"pair": "Ni–Rh2", "distance_Å": 4.54, "neighbours": 2, "J_meV": 1.7}, {"pair": "Ni–Rh1", "distance_Å": 2.59, "neighbours": 1, "J_meV": 21.4}, {"pair": "Ni–Rh1", "distance_Å": 2.61, "neighbours": 2, "J_meV": 19.6}, {"pair": "Rh1–Rh2", "distance_Å": 2.63, "neighbours": 4, "J_meV": 9.9}, {"pair": "Rh1–Rh2", "distance_Å": 2.63, "neighbours": 2, "J_meV": 3.5}]}, "ground_state": {"method": "r²SCAN", "program": "dft", "energy_above_hull_meV_per_atom": 33, "magnetic_order": "ferromagnetic"}, "notes_on_the_results": {"notes": ["In this calculation it is a metal.", "All of one atom's couplings add up to: Ni +203, Rh1 +144, Rh2 +117 meV. The model fades them out between 12 and 24 Å, and each sum is of the faded ones, though the chief couplings are given whole.", "In the model this order is stable against every small turn, so no spiral, canting or other order lies lower.", "Moments this small change their size as they turn, which the model leaves out, so the temperatures may be wrong by a factor of two or more. Couplings that oppose this order cancel 37% of those that favour it. The Monte Carlo's figure is sensitive to errors in that share.", "The magnons are from linear spin-wave theory without anisotropy, and the stiffness D of ħω = Dq² is 224 meV Å², the geometric mean of three principal values that run from 83 to 380. That is an exchange stiffness A of 5.0 pJ/m. But the long waves depend too much on distant couplings for that to be given as a value. The higher magnons would be broadened by the electrons' spin flips. The model holds these small moments at a fixed size, so its magnons may be far off.", "The response is on a k-mesh of 1,764 points, with a smearing of 0.1 eV.", "A metal's distant couplings converge slowly. In our test on 142 metals of up to 16 atoms, by the force theorem, a k-mesh 1.5 times as fine, with the couplings faded out by 36 Å, changed the mean-field temperature by a median 1%. It changed those stiffnesses and magnon speeds that we would give as values by a median 3%, and one in ten by over 14%, and it reversed the order's stability against small turns in 9 of the metals."]}, "run_times": {"this_property": ["r²SCAN single point (5 atoms, 256 k-points, spin-polarised, light settings): 11 s on 4 vCPUs (AMD EPYC).", "r²SCAN single point with exchange couplings (5 atoms, 1,764 k-points, spin-polarised): 15 min on 16 vCPUs (Intel Xeon).", "UppASD, classical Heisenberg Monte Carlo temperature scan with the model's ground state and spin waves (5 spins and 11,412 couplings per cell, supercells of some thousands of spins): 22 min on 4 vCPUs (AMD EPYC).", "Together these used 5.6 vCPU-hours."]}}